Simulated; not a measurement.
{"formula": "MgSc2S4", "space_group": "Fd-3m", "property": "point defect", "of": {"defect": "interstitial Sc"}, "method": {"name": "r²SCAN supercell at one k-point, searched from several starting structures in PBEsol, corrected for its size, and set against HSE06's band edges", "program": "VASP 6.6.1, with our DFT code for the band edges and the permittivity, our DFT code for the search for higher spins, and pydefect 0.10.1 for the correction", "known_error": "This sort of defect wasn't checked systematically, but donors' levels deeper than 0.1 eV were 0.4 eV from measured ones on average, and anion vacancies' 0.6 eV; formation energies were 0.5 eV off for Schottky and Frenkel pairs, nearly all in halides, and a like calculation of neutral oxygen vacancies was 0.8 eV off."}, "notes": ["Where Sc has a partly filled d or f shell, its levels are less sure, since r²SCAN misplaces such a shell.", "The remaining notes are on the crystal's structure and ground state.", "The gap in r²SCAN is typically 20 to 30% too narrow, by our tests."], "caution": "Some of these results are doubtful; see the notes after them.", "structure": {"origin_choice": 2, "cell": {"a": 10.663}, "sites": [["Mg", "8a", 0.125, 0.125, 0.125], ["Sc", "16d", 0.5, 0.5, 0.5], ["S", "32e", 0.2577, 0.2577, 0.2577]], "relaxed_in": "r²SCAN", "starting_structure": "a measured one from the Crystallography Open Database"}, "values": {"host_band_gap_eV": 2.63, "stable_charges": [3, 2, 1, 0], "further_charges_may_be_stable": true, "transition_levels": [{"charges": "+3/+2", "above_valence_band_eV": 1.75, "below_conduction_band_eV": 0.89}, {"charges": "+2/+1", "above_valence_band_eV": 2.18, "below_conduction_band_eV": 0.45}, {"charges": "+1/0", "above_valence_band_eV": null, "below_conduction_band_eV": null}], "formation_energy_with_fermi_level_at_valence_band_top_eV": {"+3": -4.21, "+2": -2.46, "+1": -0.28, "0": null, "-1": 4.98}, "formation_energy_with_fermi_level_in_mid_gap_eV": -0.26, "growth_for_these_energies": {"favours_the_defect": "most", "chemical_potentials_from_elements_at_0_K_eV": {"Sc": -2.23}, "in_equilibrium_with": ["solid MgS from the Materials Project", "solid Sc₃S₄ (structure by analogy)"]}, "opposite_growth": {"chemical_potentials_from_elements_at_0_K_eV": {"Sc": -5.54}, "in_equilibrium_with": ["elemental S", "solid MgS from the Materials Project"], "adds_to_formation_energy_eV": 3.31}, "unpaired_electrons": {"+3": 0, "+2": 1, "+1": null, "0": null}, "capture_of_a_carrier": {"charge_before": 2, "captures": "hole", "zero_phonon_line_eV": 1.75, "relaxation_energy_eV": 0.3, "mean_phonon_energy_meV": 40, "huang_rhys_factor": null, "classical_barrier_to_nonradiative_capture_eV": null, "emission_peak_if_radiative_eV": 1.45, "emission_width_at_300_K_eV": 0.32}}, "ground_state": {"method": "r²SCAN", "program": "our DFT code", "energy_above_hull_meV_per_atom": 0, "magnetic_order": "none"}, "notes_on_the_results": {"notes": ["Charges from +3 to −1 were calculated, in a supercell of 56 atoms whose images lie 10.7 Å apart. There, at one mean-value k-point, away from Γ, VASP relaxed 18 defect structures with PBEsol, and then, with r²SCAN, the best at each charge that the defect held. A relaxation stops, often at its first step in the second functional, once it is predicted to gain under 4 meV more in the first or 8 meV in the second, and that gain is counted. One that runs out of steps may have up to 50 meV left. The size correction (after Kumagai and Oba) uses a static permittivity of 13.9.", "Aligned by the mean electrostatic potential, HSE06's valence-band top lies 0.35 eV below r²SCAN's, and its conduction-band bottom 0.27 eV above r²SCAN's, whose gap is 2.01 eV with the supercell's settings. Unless it is said below, a deep level stays put while those edges move, so its depth changes by that edge's shift.", "It isn't clear whether one of its orbitals shifts with a band edge from r²SCAN to HSE06, which leaves its donor level and its acceptor level unsettled.", "At a charge of +3, it has 6 S at 2.47 to 2.83 Å and 1 Mg at 2.98 Å, and one Mg atom has moved 1.9 Å away from it. At a charge of +2, with one unpaired electron and 38% of the atoms' spin on one Sc, it has 6 S at 2.51 to 2.81 Å and 1 Mg at 2.94 Å, and one Mg atom has moved 1.9 Å away from it. At a charge of +1, it has 6 S at 2.52 to 2.79 Å and 1 Mg at 2.91 Å, and one Mg atom has moved 1.9 Å away from it. At a charge of 0, with one unpaired electron and 64% of the atoms' spin on five Sc, it has 6 S at 2.53 to 2.79 Å and 1 Mg at 2.91 Å, and one Mg atom has moved 1.9 Å away from it.", "From its element at 0 K, whatever else that would form, it costs 2.23 eV less.", "Where a closed shell's last filled and first empty orbitals lay close in energy and were at least partly localised, our DFT code relaxed it in r²SCAN both without spin and as a triplet. For the charge of +1, where they lay 0.15 eV apart, the triplet was then relaxed in VASP too, and there it lies 0.01 eV lower than the closed shell. So the spin at +1 is unsure in r²SCAN. No state with opposed spins and no net moment was sought.", "At a charge of +2 the defect can capture a hole from the valence-band top, which frees 1.75 eV. The atoms then move, by 0.9 amu^½ Å in mass-weighted distance, and give 0.30 eV to phonons, so the emission peaks at 1.45 eV. Of that relaxation, 0.20 eV is the correction for the cell's size, mostly for the ions' polarisation beyond it. The motion and its forces are only those within the cell. By the forces that set off that motion, the phonons' mean energy is 40 meV. That makes the band 0.25 eV wide at half its height in the cold, and 0.32 eV at 300 K. The classical barrier to capture and the Huang–Rhys factor are too sensitive to the small forces that were left on the initial structure to be given. Any error in HSE06's gap passes into these energies. Stiff modes rule the phonons' mean energy, so a Huang–Rhys factor made from it would be a lower bound. In our tests in GaN, this method's emission peaks were 0.15 to 0.9 eV too low.", "With the Fermi level near enough to the valence-band top its energy is below zero, so it would form until it had pushed the Fermi level back.", "The size correction reaches 1.5 eV, so the energy at a charge of +3 is less sure. The charge +1 is stable by only 0.12 eV, which is within this method's error, so it may not be stable at all. Each charge's spin was chosen in PBEsol, unless a triplet was run as above, and at a k-point that splits degenerate levels, so a higher one may be the true one. Only its likeliest places were calculated, so a lower one may have been missed. Only the nearest neighbours are listed, so longer bonds may be left out. HSE06 often makes so wide a gap too narrow, by a few tenths of an eV or, in the widest, by over 2 eV, so levels may lie further from one edge or both than is given, and one just inside the true gap may be missed. The edges' error also passes into the formation energies of charged states, and of those with a shallow or localised carrier.", "At some charges this defect may be lower with a carrier that traps itself beside it, since such a trap wasn't sought at every charge. So the values that this is likeliest to change aren't given, and the others are for the structures that were found."]}, "run_times": {"this_property": ["Our DFT code, r²SCAN single point (14 atoms, 3×3×3 k-mesh): 5 s on 4 vCPUs (AMD EPYC).", "Our DFT code, HSE06 single point (14 atoms, 3×3×3 k-mesh): 14 s on 16 vCPUs (AMD EPYC).", "Our DFT code, r²SCAN single point with band energies (14 atoms, 4×4×4 k-mesh, bands at 4 k-points): 10 s on 4 vCPUs (AMD EPYC).", "Our DFT code, r²SCAN DFPT Γ-point phonons, permittivity and Born charges with their ground state (14 atoms, 4×4×4 k-mesh, further k-points of its own for the field's response): 40 s on 16 vCPUs (AMD EPYC).", "pydefect, finite-size charge corrections, 22 runs: 2 to 4 s each on 4 vCPUs (AMD EPYC), summing to 52 s.", "Our DFT code, r²SCAN relaxation of a supercell's atoms, to compare its spins, 2 runs (57 atoms, 1 k-point): 46 s (2 steps) and 1.9 min (spin-polarised, 3 steps) on 4 vCPUs (Intel Xeon).", "Its runs, timed or not, include those on the perfect crystal, and any on an element, but not those behind its hull of competing phases."]}}